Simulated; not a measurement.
{"formula": "Pu5Pt3", "space_group": "P6_3/mcm", "property": "altermagnetism and spin splitting", "method": {"name": "r²SCAN", "program": "dft", "known_error": "Its classing of a given order agreed with a second analysis for all 137 antiferromagnets in our tests, so it is as sure as the calculated order and structure."}, "notes": ["The values leave out spin–orbit coupling.", "The remaining notes are on the crystal's structure and ground state.", "One compound that might be among its lowest competing phases, Pu₃₁Pt₂₀ (space group I4/mcm, with 102 atoms in its primitive cell), went uncalculated, so the energy above the hull may be too low.", "A partly filled 5f shell has several states in r²SCAN, and a calculation can end in one that is up to 0.1 eV per atom above the lowest, with another gap and another ranking of the magnetic orders. In our tests, r²SCAN's volumes for metals with moments on plutonium ran from 6% too small to 10% too large.", "The moments on plutonium are the spins alone, without the orbital moment, which opposes the spin and is usually as large or larger. The real moments on plutonium, and their order, may be quite different, and in many such metals they vanish. With five 5f electrons plutonium's real moment is about 1 μB at most, and with six it is zero, so a larger spin here doesn't mean a larger real moment.", "DFT can miss strong correlation in the 5f bands of plutonium, so the real states at the Fermi level may be quite different.", "r²SCAN can give a metal moments that are too large, or that the real one lacks, and can choose the wrong order."], "caution": "The crystal's structure or ground state is in some doubt; see the notes after the results.", "structure": {"cell": {"a": 8.629, "c": 6.014}, "sites": [["Pu", "4d", "1/3", "2/3", 0], ["Pu", "6g", 0.2507, 0, 0.25], ["Pt", "6g", 0.6202, 0, 0.25]], "relaxed_in": "r²SCAN", "starting_structure": "a measured one from the Crystallography Open Database"}, "values": {"is_altermagnet": false, "largest_spin_moment_within_a_sphere_μB": 5.06, "best_other_order_less_best_altermagnet_meV_per_magnetic_atom": -91}, "ground_state": {"method": "r²SCAN", "program": "dft", "energy_above_hull_meV_per_atom": 6, "magnetic_order": "antiferromagnetic"}, "notes_on_the_results": {"notes": ["In the calculated order, spins are parallel out to 3.01 Å, and opposed in half of the Pu1–Pu2 pairs at 3.62 Å and in all of the Pu2–Pu2 pairs at 3.70 Å. An element's sites are numbered as they come in the structure. The real crystal's pattern can be another.", "It isn't an altermagnet, since an inversion takes one spin's atoms to the other's, which makes the two spins' bands the same at every k-point. Of the orders that were searched, the best altermagnet lies 91 meV per Pu higher. That compares the best order of each sort on the structure and k-points of the search's rougher runs, and so leaves out what each gains by relaxing.", "The remaining notes are on the crystal's structure and ground state.", "In its magnetic order, a distortion shifts atoms by up to 0.01 Å, which is averaged out in the structure that is given.", "Spin–orbit coupling takes the ground state's density of states at the Fermi level from 0.86 to 1.45 per eV per atom. So large a change may come from a sharp peak, and is then unreliable."]}}